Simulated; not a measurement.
{"material": "amorphous Ge₂₉Sb₂₀Te₅₁", "family": "infrared chalcogenide glasses", "design": {"base": "Te", "second": "Ge", "second_percent": 29, "third": "Sb", "third_percent": 20, "fourth": null, "fourth_percent": 0}, "nominal_atomic_percent": {"Ge": 29.0, "Sb": 20.0, "Te": 51.0}, "method": "One cell of this glass, which learned potentials quenched from the melt and DFT then relaxed. One cell's values scatter about the glass's. The melts were cooled under a load, which was chosen to bring six trial glasses near their measured densities. So fast a quench leaves more disorder than a real glass has, and the composition may really crystallise or unmix. VASP then calculated the cells in r²SCAN+rVV10 at one k-point, without spin. A cell counts as relaxed if no force is over 0.15 eV/Å. A learned potential proposes how the ions follow a strain or a field, and directions in which it slides are pinned. That can leave one cell's modulus a fifth too high. The moduli are Voigt's averages, an upper bound. Neighbours are counted within 0.4 Å of the sum of their covalent radii but not across four-membered rings, and their means are over the atoms. The mean bond length averages each kind of bond's median. The formation energy is from the elements' crystals and molecules, whose runs had their own cutoff and k-meshes, with no correction. The electrons' responses are plain r²SCAN's. The spectrum is of independent electrons on a finer mesh, with the empty bands raised by HSE06's shift. Tauc's line is fitted where α is 100,000 to 400,000 per cm. The index is at 1550 nm, from that spectrum alone. The index leaves out the defects' absorption, below the Tauc gap or under 0.25 eV in r²SCAN. A nearly gapless cell's index can be a fifth from the others'.", "check_against_measurements": {"summary": "Against measurements on chalcogenide films and glasses, this method's mean error, and its root-mean-square error in a change, were: density 3% low and 4% (32 cases, and 1 with no value); Young's modulus 14% low and 20% (32 cases); index 7% high and 11% (18 cases); dielectric constant κ 4% high and 24% (8 cases, and 2 with no value); Tauc gap 22% low and 29% (27 cases). Over amorphous materials of all sorts, they were 1% high and 2% for 50 bond lengths, and 1% high and 13% for 53 coordination numbers. Between like materials the Tauc gap did no better than predicting no change. There were too few cases to judge dielectric constant κ. No formation energy or thermal conductivity was compared.", "properties": {"density": {"bar": "met", "least_change_taken_as_resolved": "10%"}, "Young's modulus": {"bar": "missed, with an error in a change of 20%, against a bar of 13% and 44% for predicting no change", "least_change_taken_as_resolved": "22%"}, "refractive index": {"bar": "missed, with an error in a change of 11%, against a bar of 3.5% and 22% for predicting no change", "least_change_taken_as_resolved": "13%"}, "mean bond length": {"bar": "missed, with an error in a change of 2.7% among films, against a bar of 2% and 22% for predicting no change", "least_change_taken_as_resolved": "4%"}, "mean coordination number": {"bar": "missed, with an error in a change of 13% (15% among films), against a bar of 10% and 69% for predicting no change", "least_change_taken_as_resolved": "17%"}}, "failed": {"Tauc gap, between like materials": "an error in a change of 29%, against a bar of 9% and 24% for predicting no change"}}, "atoms_in_the_cell": {"Ge": 29, "Sb": 20, "Te": 51}, "density_g_per_cm3": 5.74, "youngs_modulus_gpa": 28.384, "mean_coordination": 2.9, "mean_bond_length_angstrom": 2.794, "formation_energy_ev_per_atom": 0.033, "bulk_modulus_gpa": 21.435, "shear_modulus_gpa": 11.093, "failures": [], "structure_from_the_learned_potential": {"cubic_cell_side_angstrom": 14.693, "positions_angstrom": {"Ge": [[1.386, 8.494, 6.885], [10.603, 13.72, 10.069], [8.402, 10.435, 12.056], [0.187, 3.014, 11.785], [0.676, 10.911, 2.37], [6.716, 8.355, 1.629], [11.579, 5.237, 12.352], [10.148, 8.895, 4.636], [2.551, 7.032, 1.614], [7.888, 7.139, 12.744], [14.655, 4.845, 8.009], [8.329, 11.92, 6.22], [3.809, 5.414, 5.553], [10.551, 7.024, 1.112], [11.484, 1.506, 4.418], [2.347, 14.08, 4.523], [0.684, 1.317, 8.611], [7.077, 14.593, 10.564], [7.615, 0.947, 12.839], [3.61, 1.295, 11.253], [2.197, 1.928, 5.245], [12.388, 7.528, 8.932], [6.819, 7.274, 6.081], [4.917, 8.28, 9.371], [8.779, 6.907, 9.035], [2.176, 3.925, 3.727], [8.946, 6.781, 4.964], [2.876, 2.708, 0.264], [7.401, 13.777, 1.505]], "Sb": [[10.575, 4.811, 5.979], [4.167, 13.63, 6.632], [5.343, 1.859, 3.702], [9.53, 3.362, 2.221], [14.037, 4.801, 0.88], [3.161, 12.589, 13.941], [9.951, 13.066, 2.041], [3.98, 8.66, 13.321], [2.543, 3.033, 9.489], [10.418, 0.882, 8.021], [13.605, 10.589, 6.035], [13.872, 12.751, 12.298], [4.859, 10.668, 6.019], [0.522, 8.109, 11.664], [3.591, 0.013, 2.22], [10.036, 12.241, 13.851], [5.5, 12.598, 2.984], [8.285, 3.609, 11.064], [13.444, 13.329, 6.967], [12.93, 11.481, 3.345]], "Te": [[10.45, 4.621, 9.501], [7.898, 5.98, 2.746], [12.474, 11.929, 9.85], [4.465, 10.638, 0.927], [14.552, 9.255, 9.078], [6.091, 4.924, 6.885], [0.878, 6.187, 3.58], [4.677, 7.853, 4.612], [14.55, 2.389, 6.331], [12.565, 10.902, 13.941], [0.683, 8.862, 0.771], [4.034, 2.151, 7.206], [10.957, 9.862, 6.946], [10.812, 14.665, 12.531], [9.934, 8.389, 10.995], [3.202, 10.139, 8.23], [8.949, 9.036, 0.16], [4.601, 13.762, 10.317], [13.91, 5.783, 10.614], [3.041, 6.944, 11.12], [4.394, 4.261, 2.392], [6.652, 5.867, 10.452], [6.725, 14.085, 5.313], [1.767, 5.263, 14.169], [1.644, 0.871, 12.965], [9.073, 4.832, 13.698], [7.16, 9.287, 7.723], [8.328, 10.61, 3.799], [10.464, 13.704, 5.799], [7.669, 1.44, 8.462], [0.734, 2.287, 1.997], [12.114, 8.49, 2.993], [11.258, 0.906, 1.753], [6.756, 13.216, 13.721], [2.167, 11.224, 4.558], [1.367, 13.514, 8.277], [0.874, 13.047, 0.862], [12.853, 3.035, 13.588], [12.016, 4.35, 3.535], [13.164, 6.543, 6.521], [8.884, 2.553, 4.87], [2.381, 6.158, 7.788], [7.011, 1.694, 1.389], [5.614, 6.647, 14.417], [1.666, 11.275, 11.843], [5.367, 2.589, 12.644], [8.345, 12.324, 9.853], [14.216, 14.102, 4.246], [5.658, 9.987, 11.396], [12.691, 7.107, 14.074], [13.3, 1.592, 10.113]]}}, "structure_relaxed_by_dft": {"cubic_cell_side_angstrom": 14.73, "positions_angstrom": {"Ge": [[1.197, 8.469, 7.051], [10.558, 13.999, 10.194], [8.369, 10.548, 12.05], [0.065, 2.959, 11.907], [0.849, 10.788, 2.311], [6.71, 8.24, 1.588], [11.517, 5.432, 12.37], [10.212, 8.935, 4.465], [2.744, 6.828, 1.582], [7.834, 7.241, 12.669], [0.185, 4.861, 8.042], [8.443, 11.925, 6.066], [3.959, 5.424, 5.457], [10.403, 6.978, 0.908], [11.457, 1.255, 4.589], [2.466, 14.609, 4.629], [0.684, 1.297, 8.723], [6.979, 14.707, 10.678], [7.523, 1.002, 12.978], [3.462, 1.331, 11.386], [2.109, 2.198, 5.468], [12.38, 7.462, 8.917], [6.953, 7.242, 5.964], [4.862, 8.262, 9.167], [8.834, 6.99, 8.991], [2.028, 3.802, 3.562], [9.072, 6.795, 4.828], [2.784, 2.65, 0.273], [7.457, 13.753, 1.517]], "Sb": [[10.655, 4.875, 5.953], [4.012, 13.676, 6.678], [5.594, 1.927, 3.834], [9.773, 3.39, 2.202], [14.046, 4.996, 0.857], [3.253, 12.613, 13.941], [10.03, 12.935, 2.017], [3.977, 8.798, 13.206], [2.382, 3.18, 9.695], [10.313, 1.361, 8.4], [13.586, 10.581, 6.026], [13.97, 12.905, 12.092], [4.493, 10.979, 5.756], [0.296, 8.163, 11.815], [3.76, 0.178, 2.309], [10.2, 12.249, 13.844], [5.47, 12.639, 3.007], [8.102, 3.562, 11.143], [13.55, 13.363, 6.887], [13.072, 11.337, 3.241]], "Te": [[10.661, 3.791, 9.964], [7.915, 5.82, 2.695], [12.306, 12.067, 9.796], [4.693, 10.702, 0.891], [14.39, 9.361, 9.263], [6.263, 4.916, 6.823], [0.989, 6.168, 3.616], [4.894, 7.795, 4.493], [14.408, 2.278, 6.457], [12.853, 11.199, 14.044], [0.998, 8.795, 0.657], [3.899, 2.385, 7.425], [10.924, 9.858, 6.843], [10.776, 0.075, 12.718], [9.989, 8.504, 10.958], [3.201, 10.239, 8.23], [8.907, 9.058, 0.117], [4.512, 13.878, 10.378], [13.976, 5.745, 10.584], [2.901, 7.181, 11.119], [4.338, 4.16, 2.332], [6.706, 5.902, 10.398], [6.711, 14.125, 5.364], [1.713, 5.252, 14.106], [1.496, 0.76, 13.107], [9.051, 4.997, 13.757], [7.328, 9.036, 7.852], [8.282, 10.564, 3.666], [10.624, 13.616, 5.738], [7.449, 1.575, 8.595], [0.506, 2.356, 1.913], [12.221, 8.555, 2.879], [11.415, 0.712, 1.899], [6.781, 13.213, 13.769], [1.943, 10.299, 4.66], [1.362, 13.513, 8.471], [1.197, 13.088, 1.13], [12.741, 3.23, 13.668], [12.122, 4.466, 3.566], [13.386, 6.534, 6.521], [9.015, 2.611, 4.838], [2.568, 6.236, 7.793], [7.142, 1.651, 1.465], [5.522, 6.682, 14.326], [1.644, 11.263, 11.9], [5.223, 2.62, 12.805], [8.354, 12.542, 9.873], [14.649, 13.962, 4.232], [5.714, 9.952, 11.21], [12.64, 7.285, 14.033], [13.334, 1.387, 10.25]]}}, "run_times": ["melt and quench on a learned NEP in LAMMPS, and an anneal on PET-MAD-S 1.6, 6 runs (100 atoms): 747 to 1,086 s each on 4 vCPUs (Intel Xeon).", "r²SCAN+rVV10 relaxation in VASP, 5 runs (100 atoms): 525 to 1,167 s each on 16 vCPUs (AMD EPYC).", "r²SCAN response to a field in VASP, 2 runs (100 atoms): 7,409 to 8,590 s each on 16 vCPUs (AMD EPYC).", "r²SCAN+rVV10 force constants in VASP (100 atoms): 563 s on 16 vCPUs (Intel Xeon).", "r²SCAN+rVV10 elastic constants in VASP, 5 runs (100 atoms): 952 to 1,470 s each on 16 vCPUs (AMD EPYC, Intel Xeon).", "HSE06 levels in VASP, 3 runs (100 atoms): 236 to 276 s each on 16 vCPUs (AMD EPYC, Intel Xeon).", "r²SCAN optical spectrum in VASP, 3 runs (100 atoms): 386 to 801 s each on 16 vCPUs (AMD EPYC, Intel Xeon).", "r²SCAN response to a field in VASP, with no result: 125 s on 16 vCPUs (AMD EPYC)."]}